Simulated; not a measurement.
{"material": "VPt on AlGaN₂(0001)", "family": "contacts to nitride semiconductors", "design": {"semiconductor": "AlGaN2", "face": "(0001)", "contact": "VPt"}, "name": "VPt on AlGaN₂(0001)", "semiconductor": "AlGaN2", "semiconductor_face": "(0001)", "contact": "VPt", "contact_structure": "relaxed from COD 1538690", "contact_space_group": "P4/mmm", "spin": "none, so any magnetic order is left out", "terminating_element": null, "segregated_element": null, "method": "Periodic cells of alternating semiconductor and contact, each with two interfaces and its own orientation of the contact, which takes the strain. The learned potential PET-MAD chose each cell's endings and arrangement. Our DFT code then relaxed all but the semiconductor's middle in r²SCAN (PAW, 480 eV). A barrier joins r²SCAN's Fermi level to the bulk's HSE06 band edges through the electrostatic potential in that middle, with spin–orbit coupling in the valence edge. It is the named face's, and the interface energy is the mean of that face's and the opposite one's. The interface energy is against the bulk semiconductor and the strained contact, whose strain energy is the learned potential's, at the chemical potentials given, which are in the middle of any range that is left free, and against the pure element for any added atoms. That with no reservoir has each cell at the potentials that favour it least, of those that the two crystals allow with the difference between the two mixed elements held as given. A relaxation has settled once its forces are under 0.12 eV/Å and the next step promises under 0.03 eV, or once they are under 0.35 eV/Å and two steps have gained under 0.03 eV.", "check_against_measurements": {"summary": "This method failed its comparison with measurements on such contacts. Against published electron barriers of 13 contacts on GaN and AlN, it was 1.16 eV off (root mean square), though studies of n-type and p-type layers differ by more than that among themselves. Within one study, the difference between two contacts was 1.00 eV off, which is worse than the 0.42 eV of predicting none. AlGaN₂, BN, most compounds and interface energies are unchecked. That comparison came before the search was made to favour stoichiometric faces, and a rerun of most of its cases was still worse than predicting none. The calculated gaps of GaN and AlN are 3.15 and 5.61 eV, against a measured 3.43 (Liu et al., MRS Proceedings) and 6.02 (Physical Review B 82, 075208, 2010). So these values are this method's, and aren't known to be a real contact's.", "properties": {}}, "notes": ["across this face the ordered alloy is a stack of pure planes, and each face is tried with only three of its four endings, so which parent compound's layer the contact meets, and a surplus of up to a plane, needn't be a preference", "on this polar face the barrier is rough, as the potential's slope in the semiconductor's middle is followed in a straight line to the face", "every interface is clean and at 0 K; the search lets the outer 3 to 4 Å of each crystal mix, which for a reactive metal can take up most or all of the contact, as that may be only 11 Å thick", "the search is short and can miss the lowest arrangement, and the barriers have no image lowering or band bending", "the k-mesh is shifted to leave out the zone's centre, so states at a band's very edge aren't sampled; a negative barrier means that the Fermi level lies in the band, and its size is rough", "VASP supplied the band edges' small steps from the k-mesh to the true extrema, and the spin–orbit shift", "the two mixed elements' chemical potentials differ as the energies of formation of AlN and GaN do, or as nearly as the contact allows", "in choosing the cells, any more or less N than a stoichiometric face has was priced at whichever end of the semiconductor's range of chemical potentials favours it least", "AlGaN₂ is an ordered crystal, which stands for the alloy with equal parts", "the search could add or remove outer atoms, so the element that meets the contact needn't be the one that usually ends this face"], "caution": "Some of these results are doubtful; see the notes after them.", "electron_barrier_eV": 1.94, "hole_barrier_eV": 2.25, "hse06_band_gap_eV": 4.18, "interface_energy_J_per_m2": 1.18, "interface_energy_with_no_reservoir_J_per_m2": 1.93, "values_are": "means over the cells", "cells_without_a_result": 0, "barrier_standard_error_eV": 0.31, "barrier_standard_error_is": "from these cells' scatter", "chemical_potentials_against_the_elements_eV": {"Al": -2.6, "Ga": -0.65, "N": -0.65, "V": -0.62, "Pt": -0.62}, "cells": [{"contact_face": "(001)", "contact_strains_percent": [2.5, 1.5], "area_angstrom2": 60.0, "formula": "Al28Ga35N65Pt32V31", "electron_barrier_eV": 2.29, "hole_barrier_eV": 1.89, "interface_energy_J_per_m2": 1.4, "rough_electron_barrier_at_the_opposite_face_eV": 1.03, "k_mesh": [6, 2, 1], "largest_force_eV_per_angstrom": 0.052, "relaxation_settled": true, "thickest_mixed_layer_angstrom": 0.2, "contact_atoms": 63, "contact_atoms_over_3.6_angstrom_from_the_semiconductors": 41, "structure_from_the_learned_potential": {"lattice_angstrom": [[0.0, 5.448, 0.0], [-11.009, -2.724, 0.0], [3.591, 2.064, 38.684]], "species": ["Pt", "Pt", "Pt", "Pt", "Pt", "Pt", "Pt", "Pt", "V", "N", "N", "V", "V", "V", "V", "V", "V", "N", "N", "N", "N", "N", "N", "N", "Ga", "Ga", "Ga", "Ga", "Ga", "Ga", "Ga", "N", "N", "N", "N", "N", "N", "N", "Al", "Al", "Al", "Al", "Al", "Al", "Al", "N", "N", "N", "N", "N", "N", "N", "Ga", "Ga", "Ga", "Ga", "Ga", "Ga", "Ga", "N", "N", "N", "N", "N", "N", "N", "Al", "Al", "Al", "Al", "Al", "Al", "Al", "N", "N", "N", "N", "N", "N", "N", "Ga", "Ga", "Ga", "Ga", "Ga", "Ga", "Ga", "N", "N", "N", "N", "N", "N", "N", "Al", "Al", "Al", "Al", "Al", "Al", "Al", "N", "N", "N", "N", "N", "N", "N", "Ga", "Ga", "Ga", "Ga", "Ga", "Ga", "Ga", "N", "N", "N", "N", "N", "N", "N", "Al", "Al", "Al", "Al", "Al", "Al", "Al", "N", "N", "N", "N", "N", "N", "N", "Ga", "Ga", "Ga", "Ga", "Ga", "Ga", "Ga", "Pt", "Pt", "Pt", "Pt", "Pt", "Pt", "Pt", "Pt", "V", "V", "V", "V", "V", "V", "V", "V", "Pt", "Pt", "Pt", "Pt", "Pt", "Pt", "Pt", "Pt", "V", "V", "V", "V", "V", "V", "V", "V", "Pt", "Pt", "Pt", "Pt", "Pt", "Pt", "Pt", "Pt", "V", "V", "V", "V", "V", "V", "V", "V"], "cartesian_positions_angstrom": [[-6.16, 1.262, -14.8], [-0.716, 1.26, -14.606], [-0.702, 3.975, -14.602], [-8.931, 1.221, -14.614], [-3.469, 3.946, -14.332], [-9.004, -1.499, -14.375], [-6.219, -1.458, -14.356], [-3.459, 1.235, -14.222], [-5.135, 2.426, -12.536], [-8.101, 0.895, -12.571], [-0.542, 3.95, -12.502], [-2.236, -0.179, -12.446], [-7.634, 2.65, -12.457], [-1.645, 2.412, -12.397], [-6.402, 0.258, -12.414], [-9.914, 0.167, -12.36], [-10.89, -2.41, -12.288], [-3.059, -0.056, -10.648], [-4.721, 2.674, -10.634], [-7.871, 2.789, -10.531], [-6.267, -0.009, -10.519], [-9.503, 0.045, -10.464], [-1.625, 2.68, -10.442], [-10.989, -2.676, -10.377], [-4.661, -0.948, -9.961], [-3.183, 1.742, -9.882], [-6.299, 1.834, -9.873], [-7.888, -0.862, -9.86], [-9.408, 1.858, -9.804], [-1.546, 4.501, -9.793], [-0.032, 1.849, -9.75], [-4.702, -0.921, -7.987], [-3.164, 1.791, -7.934], [-6.292, 1.823, -7.936], [-7.867, -0.896, -7.92], [-1.573, 4.53, -7.873], [-9.424, 1.827, -7.876], [-0.005, 1.827, -7.837], [-6.277, -0.002, -7.349], [-4.718, 2.724, -7.336], [-3.156, -0.013, -7.313], [-7.855, 2.737, -7.305], [-1.595, 2.713, -7.288], [0.002, -0.0, -7.281], [-9.429, 0.01, -7.283], [-9.431, 0.003, -5.416], [-6.283, 0.001, -5.464], [-7.856, 2.73, -5.433], [-3.155, -0.002, -5.439], [-4.72, 2.728, -5.456], [-0.002, -0.003, -5.414], [-1.587, 2.72, -5.42], [-11.011, -0.905, -4.745], [-7.854, -0.903, -4.749], [-9.431, 1.821, -4.742], [-4.722, -0.91, -4.752], [-6.287, 1.814, -4.757], [-1.58, 4.54, -4.745], [-3.156, 1.813, -4.747], [-11.009, -0.908, -2.798], [-7.864, -0.908, -2.798], [-9.436, 1.816, -2.798], [-4.718, -0.908, -2.798], [-6.291, 1.816, -2.798], [-1.573, 4.54, -2.798], [-3.145, 1.816, -2.798], [-9.436, 0.0, -2.226], [-6.291, 0.0, -2.226], [-7.864, 2.724, -2.226], [-3.145, 0.0, -2.226], [-4.718, 2.724, -2.226], [0.0, 0.0, -2.226], [-1.573, 2.724, -2.226], [-9.436, 0.0, -0.334], [-6.291, 0.0, -0.334], [-7.864, 2.724, -0.334], [-3.145, 0.0, -0.334], [-4.718, 2.724, -0.334], [0.0, 0.0, -0.334], [-1.573, 2.724, -0.334], [-11.009, -0.908, 0.334], [-7.864, -0.908, 0.334], [-9.436, 1.816, 0.334], [-4.718, -0.908, 0.334], [-6.291, 1.816, 0.334], [-1.573, 4.54, 0.334], [-3.145, 1.816, 0.334], [-11.009, -0.908, 2.3], [-7.864, -0.908, 2.3], [-9.436, 1.816, 2.3], [-4.718, -0.908, 2.3], [-6.291, 1.816, 2.3], [-1.573, 4.54, 2.3], [-3.145, 1.816, 2.3], [-9.436, 0.0, 2.872], [-6.291, 0.0, 2.872], [-7.864, 2.724, 2.872], [-3.145, 0.0, 2.872], [-4.718, 2.724, 2.872], [0.0, 0.0, 2.872], [-1.573, 2.724, 2.872], [-9.437, 0.001, 4.771], [-6.292, 0.0, 4.771], [-7.865, 2.725, 4.769], [-3.146, 0.001, 4.77], [-4.72, 2.724, 4.77], [-0.001, 0.0, 4.769], [-1.574, 2.725, 4.771], [-11.01, -0.909, 5.427], [-7.864, -0.908, 5.426], [-9.437, 1.818, 5.426], [-4.718, -0.907, 5.426], [-6.293, 1.818, 5.426], [-1.572, 4.542, 5.426], [-3.147, 1.817, 5.426], [-9.436, 1.818, 7.398], [-1.57, 4.542, 7.398], [-6.292, 1.818, 7.398], [-4.716, -0.908, 7.398], [-3.147, 1.815, 7.398], [-7.863, -0.911, 7.398], [-11.009, -0.911, 7.399], [-1.573, 2.726, 7.95], [-6.29, 0.002, 7.952], [-9.436, 0.004, 7.95], [-4.72, 2.724, 7.956], [-3.143, -0.001, 7.958], [-7.866, 2.722, 7.964], [-11.007, 2.722, 7.965], [-9.438, 0.005, 9.852], [-1.572, 2.728, 9.855], [-6.293, 0.003, 9.858], [-4.72, 2.722, 9.867], [-3.146, -0.003, 9.871], [-7.867, 2.718, 9.881], [-11.007, 2.717, 9.884], [-11.009, -0.891, 10.53], [-7.866, -0.892, 10.531], [-3.145, 1.828, 10.545], [-4.72, -0.9, 10.553], [-6.294, 1.815, 10.584], [-1.57, 4.536, 10.593], [-9.437, 1.805, 10.614], [-2.593, 0.624, 12.846], [-10.855, -2.09, 12.865], [-5.362, 3.346, 12.848], [-2.615, 3.35, 12.837], [-8.107, 3.356, 12.861], [-5.341, 0.623, 12.84], [-10.864, 0.637, 12.831], [-8.098, 0.636, 12.832], [-9.475, -0.758, 14.628], [-1.251, 1.962, 14.636], [-6.701, -0.766, 14.645], [-3.998, 1.955, 14.661], [-3.954, -0.77, 14.666], [-6.736, 1.957, 14.676], [-1.222, 4.681, 14.675], [-9.48, 1.959, 14.677], [-8.103, 0.596, 16.564], [-10.857, 0.596, 16.559], [-2.598, 3.32, 16.576], [-5.35, 3.321, 16.579], [-8.105, 3.324, 16.571], [-10.856, -2.124, 16.561], [-2.596, 0.598, 16.574], [-5.348, 0.596, 16.576], [-9.491, 1.952, 18.475], [-1.218, 4.677, 18.484], [-3.957, -0.77, 18.49], [-6.74, -0.766, 18.48], [-9.493, -0.763, 18.475], [-1.22, 1.962, 18.488], [-3.963, 1.96, 18.49], [-6.74, 1.957, 18.476], [-8.116, 0.593, 20.391], [-10.857, 0.596, 20.409], [-2.596, 3.323, 20.426], [-5.351, 3.321, 20.387], [-8.111, 3.319, 20.388], [-10.851, -2.128, 20.389], [-2.59, 0.598, 20.405], [-5.358, 0.596, 20.374], [-9.562, 1.972, 22.35], [-1.154, 4.735, 22.318], [-4.002, -0.678, 22.294], [-6.701, -0.776, 22.307], [-9.517, -0.781, 22.331], [-1.126, 1.903, 22.346], [-4.033, 1.872, 22.292], [-6.755, 1.949, 22.277]]}, "structure_relaxed_in_r2scan": {"lattice_angstrom": [[0.0, 5.448, 0.0], [-11.009, -2.724, 0.0], [3.585, 2.046, 38.686]], "species": ["Pt", "Pt", "Pt", "Pt", "Pt", "Pt", "Pt", "Pt", "V", "N", "N", "V", "V", "V", "V", "V", "V", "N", "N", "N", "N", "N", "N", "N", "Ga", "Ga", "Ga", "Ga", "Ga", "Ga", "Ga", "N", "N", "N", "N", "N", "N", "N", "Al", "Al", "Al", "Al", "Al", "Al", "Al", "N", "N", "N", "N", "N", "N", "N", "Ga", "Ga", "Ga", "Ga", "Ga", "Ga", "Ga", "N", "N", "N", "N", "N", "N", "N", "Al", "Al", "Al", "Al", "Al", "Al", "Al", "N", "N", "N", "N", "N", "N", "N", "Ga", "Ga", "Ga", "Ga", "Ga", "Ga", "Ga", "N", "N", "N", "N", "N", "N", "N", "Al", "Al", "Al", "Al", "Al", "Al", "Al", "N", "N", "N", "N", "N", "N", "N", "Ga", "Ga", "Ga", "Ga", "Ga", "Ga", "Ga", "N", "N", "N", "N", "N", "N", "N", "Al", "Al", "Al", "Al", "Al", "Al", "Al", "N", "N", "N", "N", "N", "N", "N", "Ga", "Ga", "Ga", "Ga", "Ga", "Ga", "Ga", "Pt", "Pt", "Pt", "Pt", "Pt", "Pt", "Pt", "Pt", "V", "V", "V", "V", "V", "V", "V", "V", "Pt", "Pt", "Pt", "Pt", "Pt", "Pt", "Pt", "Pt", "V", "V", "V", "V", "V", "V", "V", "V", "Pt", "Pt", "Pt", "Pt", "Pt", "Pt", "Pt", "Pt", "V", "V", "V", "V", "V", "V", "V", "V"], "cartesian_positions_angstrom": [[-6.14, 1.26, -14.781], [-0.696, 1.277, -14.584], [-0.674, 3.993, -14.577], [-8.898, 1.209, -14.606], [-3.446, 3.967, -14.406], [-8.995, -1.511, -14.362], [-6.193, -1.462, -14.342], [-3.434, 1.256, -14.232], [-5.153, 2.393, -12.509], [-8.102, 0.87, -12.566], [-0.574, 3.974, -12.471], [-2.255, -0.165, -12.47], [-7.64, 2.628, -12.442], [-1.66, 2.473, -12.391], [-6.387, 0.263, -12.414], [-9.939, 0.189, -12.379], [-10.856, -2.412, -12.346], [-3.052, -0.061, -10.645], [-4.724, 2.674, -10.62], [-7.862, 2.787, -10.51], [-6.258, -0.008, -10.503], [-9.504, 0.039, -10.465], [-1.641, 2.686, -10.43], [-10.985, -2.672, -10.383], [-4.657, -0.949, -9.97], [-3.186, 1.734, -9.888], [-6.296, 1.834, -9.874], [-7.89, -0.859, -9.872], [-9.413, 1.857, -9.828], [-1.532, 4.511, -9.801], [-0.042, 1.843, -9.784], [-4.702, -0.922, -7.968], [-3.165, 1.791, -7.916], [-6.292, 1.823, -7.91], [-7.867, -0.894, -7.907], [-1.574, 4.532, -7.862], [-9.426, 1.826, -7.872], [-0.005, 1.829, -7.828], [-6.278, -0.002, -7.352], [-4.72, 2.723, -7.335], [-3.156, -0.013, -7.317], [-7.857, 2.736, -7.312], [-1.591, 2.712, -7.298], [0.003, 0.005, -7.293], [-9.434, 0.01, -7.294], [-9.431, 0.002, -5.41], [-6.283, -0.001, -5.451], [-7.858, 2.729, -5.425], [-3.152, -0.002, -5.429], [-4.719, 2.727, -5.441], [-0.001, -0.004, -5.409], [-1.586, 2.72, -5.414], [-11.01, -0.907, -4.754], [-7.855, -0.904, -4.756], [-9.431, 1.82, -4.75], [-4.721, -0.91, -4.756], [-6.288, 1.814, -4.763], [-1.578, 4.538, -4.753], [-3.155, 1.812, -4.753], [-11.009, -0.908, -2.798], [-7.864, -0.908, -2.798], [-9.436, 1.816, -2.798], [-4.718, -0.908, -2.798], [-6.291, 1.816, -2.798], [-1.573, 4.54, -2.798], [-3.145, 1.816, -2.798], [-9.436, 0.0, -2.226], [-6.291, 0.0, -2.226], [-7.864, 2.724, -2.226], [-3.145, 0.0, -2.226], [-4.718, 2.724, -2.226], [0.0, 0.0, -2.226], [-1.573, 2.724, -2.226], [-9.436, 0.0, -0.334], [-6.291, 0.0, -0.334], [-7.864, 2.724, -0.334], [-3.145, 0.0, -0.334], [-4.718, 2.724, -0.334], [0.0, 0.0, -0.334], [-1.573, 2.724, -0.334], [-11.009, -0.908, 0.334], [-7.864, -0.908, 0.334], [-9.436, 1.816, 0.334], [-4.718, -0.908, 0.334], [-6.291, 1.816, 0.334], [-1.573, 4.54, 0.334], [-3.145, 1.816, 0.334], [-11.009, -0.908, 2.3], [-7.864, -0.908, 2.3], [-9.436, 1.816, 2.3], [-4.718, -0.908, 2.3], [-6.291, 1.816, 2.3], [-1.573, 4.54, 2.3], [-3.145, 1.816, 2.3], [-9.436, 0.0, 2.872], [-6.291, 0.0, 2.872], [-7.864, 2.724, 2.872], [-3.145, 0.0, 2.872], [-4.718, 2.724, 2.872], [0.0, 0.0, 2.872], [-1.573, 2.724, 2.872], [-9.436, 0.003, 4.762], [-6.29, 0.003, 4.761], [-7.864, 2.725, 4.758], [-3.143, 0.002, 4.759], [-4.718, 2.726, 4.759], [0.001, 0.0, 4.758], [-1.572, 2.727, 4.762], [-11.009, -0.91, 5.429], [-7.862, -0.909, 5.429], [-9.436, 1.821, 5.434], [-4.716, -0.906, 5.43], [-6.292, 1.82, 5.432], [-1.571, 4.545, 5.433], [-3.146, 1.817, 5.43], [-9.436, 1.825, 7.393], [-1.569, 4.548, 7.39], [-6.291, 1.825, 7.389], [-4.716, -0.903, 7.385], [-3.146, 1.817, 7.384], [-7.861, -0.912, 7.384], [-11.008, -0.912, 7.384], [-1.571, 2.728, 7.954], [-6.291, 0.006, 7.957], [-9.435, 0.003, 7.95], [-4.715, 2.73, 7.97], [-3.145, 0.004, 7.975], [-7.862, 2.725, 7.988], [-11.008, 2.725, 7.99], [-9.438, -0.006, 9.822], [-1.559, 2.721, 9.83], [-6.304, -0.001, 9.834], [-4.7, 2.724, 9.859], [-3.159, -0.003, 9.87], [-7.853, 2.714, 9.896], [-11.012, 2.709, 9.902], [-11.003, -0.88, 10.556], [-7.872, -0.879, 10.559], [-3.123, 1.835, 10.576], [-4.742, -0.896, 10.584], [-6.264, 1.805, 10.602], [-1.594, 4.519, 10.61], [-9.431, 1.782, 10.617], [-2.597, 0.601, 12.854], [-10.86, -2.115, 12.859], [-5.368, 3.326, 12.868], [-2.61, 3.328, 12.861], [-8.117, 3.334, 12.86], [-5.354, 0.603, 12.85], [-10.864, 0.614, 12.842], [-8.113, 0.614, 12.84], [-9.482, -0.773, 14.614], [-1.25, 1.942, 14.624], [-6.712, -0.774, 14.633], [-4.007, 1.935, 14.652], [-3.96, -0.782, 14.658], [-6.748, 1.936, 14.67], [-1.222, 4.666, 14.674], [-9.488, 1.944, 14.676], [-8.113, 0.584, 16.567], [-10.862, 0.584, 16.566], [-2.604, 3.307, 16.574], [-5.356, 3.308, 16.561], [-8.112, 3.312, 16.554], [-10.862, -2.137, 16.563], [-2.604, 0.585, 16.561], [-5.359, 0.582, 16.57], [-9.489, 1.947, 18.486], [-1.223, 4.673, 18.488], [-3.977, -0.778, 18.484], [-6.75, -0.788, 18.486], [-9.492, -0.779, 18.48], [-1.222, 1.948, 18.486], [-3.974, 1.948, 18.483], [-6.738, 1.955, 18.485], [-8.12, 0.585, 20.392], [-10.862, 0.586, 20.428], [-2.602, 3.31, 20.4], [-5.354, 3.31, 20.384], [-8.115, 3.309, 20.394], [-10.849, -2.14, 20.399], [-2.601, 0.585, 20.4], [-5.366, 0.583, 20.375], [-9.541, 1.955, 22.359], [-1.199, 4.744, 22.3], [-3.99, -0.684, 22.31], [-6.691, -0.787, 22.324], [-9.479, -0.777, 22.347], [-1.183, 1.877, 22.341], [-4.018, 1.85, 22.305], [-6.744, 1.944, 22.292]]}}, {"contact_face": "(101)", "contact_strains_percent": [1.5, -0.1], "area_angstrom2": 25.7, "formula": "Al12Ga15N28Pt11V12", "electron_barrier_eV": 2.48, "hole_barrier_eV": 1.71, "interface_energy_J_per_m2": 1.55, "rough_electron_barrier_at_the_opposite_face_eV": 1.66, "k_mesh": [6, 6, 1], "largest_force_eV_per_angstrom": 0.123, "relaxation_settled": true, "thickest_mixed_layer_angstrom": 0.6, "contact_atoms": 23, "contact_atoms_over_3.6_angstrom_from_the_semiconductors": 12, "structure_from_the_learned_potential": {"lattice_angstrom": [[0.0, 5.448, 0.0], [-4.718, -2.724, 0.0], [-1.137, -0.379, 36.415]], "species": ["V", "Pt", "V", "Pt", "N", "V", "Pt", "V", "N", "N", "N", "Ga", "Ga", "Ga", "N", "N", "N", "Al", "Al", "Al", "N", "N", "N", "Ga", "Ga", "Ga", "N", "N", "N", "Al", "Al", "Al", "N", "N", "N", "Ga", "Ga", "Ga", "N", "N", "N", "Al", "Al", "Al", "N", "N", "N", "Ga", "Ga", "Ga", "Al", "N", "N", "N", "Al", "Al", "N", "N", "Ga", "Ga", "Ga", "N", "V", "Pt", "Pt", "V", "Pt", "Pt", "V", "V", "V", "V", "Pt", "Pt", "V", "V", "Pt", "Pt"], "cartesian_positions_angstrom": [[-2.8, 0.854, -14.61], [-0.678, 4.761, -14.672], [-2.844, 3.366, -14.63], [-0.423, 2.035, -14.618], [-2.898, 2.065, -13.054], [-4.458, 2.815, -12.48], [-3.532, -0.351, -12.471], [-1.437, 3.046, -12.478], [-4.715, 2.712, -10.564], [-1.57, 2.74, -10.543], [-3.143, -0.002, -10.435], [-3.13, 1.816, -9.864], [-1.572, -0.9, -9.844], [-0.012, 1.82, -9.843], [-3.144, 1.821, -7.912], [-1.565, 4.539, -7.903], [-0.008, 1.808, -7.9], [-3.146, 0.0, -7.318], [-1.574, 2.723, -7.307], [0.003, 5.446, -7.305], [-3.146, 0.001, -5.438], [0.0, -0.0, -5.429], [-1.574, 2.725, -5.431], [-4.718, -0.907, -4.752], [-1.574, 4.541, -4.752], [-3.146, 1.816, -4.751], [-4.718, -0.908, -2.798], [-1.573, 4.54, -2.798], [-3.145, 1.816, -2.798], [-3.145, 0.0, -2.226], [0.0, 0.0, -2.226], [-1.573, 2.724, -2.226], [-3.145, 0.0, -0.334], [0.0, 0.0, -0.334], [-1.573, 2.724, -0.334], [-4.718, -0.908, 0.334], [-1.573, 4.54, 0.334], [-3.145, 1.816, 0.334], [-4.718, -0.908, 2.3], [-1.573, 4.54, 2.3], [-3.145, 1.816, 2.3], [-3.145, 0.0, 2.872], [0.0, 0.0, 2.872], [-1.573, 2.724, 2.872], [-3.147, 0.004, 4.774], [-0.0, -0.0, 4.767], [-1.574, 2.723, 4.765], [-4.722, -0.909, 5.426], [-1.571, 4.538, 5.425], [-3.146, 1.822, 5.434], [-1.562, 2.728, 7.978], [-3.144, 1.827, 7.408], [-4.723, -0.911, 7.392], [-1.569, -0.914, 7.389], [-3.143, -0.003, 7.93], [-4.731, 2.726, 7.97], [-3.141, -0.004, 9.806], [-4.75, 2.722, 9.882], [-1.628, -0.912, 10.605], [-4.662, -0.915, 10.57], [-3.159, 1.799, 10.498], [-1.552, 2.721, 9.899], [-0.842, 3.05, 13.085], [-3.258, -1.047, 12.875], [-3.215, 1.673, 12.996], [-0.773, 0.312, 13.074], [-1.622, 4.407, 15.149], [-1.597, 1.675, 15.187], [-4.016, 3.04, 15.117], [-4.025, 0.313, 15.121], [-0.911, 3.042, 17.405], [-0.914, 0.319, 17.413], [-3.244, -1.047, 17.338], [-3.27, 1.678, 17.346], [-2.414, 2.988, 19.533], [-2.413, 0.344, 19.552], [-0.044, 1.681, 19.558], [-0.075, 4.4, 19.604]]}, "structure_relaxed_in_r2scan": {"lattice_angstrom": [[0.0, 5.448, 0.0], [-4.718, -2.724, 0.0], [-1.134, -0.361, 36.414]], "species": ["V", "Pt", "V", "Pt", "N", "V", "Pt", "V", "N", "N", "N", "Ga", "Ga", "Ga", "N", "N", "N", "Al", "Al", "Al", "N", "N", "N", "Ga", "Ga", "Ga", "N", "N", "N", "Al", "Al", "Al", "N", "N", "N", "Ga", "Ga", "Ga", "N", "N", "N", "Al", "Al", "Al", "N", "N", "N", "Ga", "Ga", "Ga", "Al", "N", "N", "N", "Al", "Al", "N", "N", "Ga", "Ga", "Ga", "N", "V", "Pt", "Pt", "V", "Pt", "Pt", "V", "V", "V", "V", "Pt", "Pt", "V", "V", "Pt", "Pt"], "cartesian_positions_angstrom": [[-2.833, 0.854, -14.577], [-0.732, 4.714, -14.66], [-2.894, 3.348, -14.59], [-0.441, 1.992, -14.619], [-2.908, 2.073, -13.01], [-4.478, 2.866, -12.529], [-3.514, -0.332, -12.457], [-1.393, 2.998, -12.487], [-4.713, 2.726, -10.56], [-1.564, 2.743, -10.536], [-3.142, 0.007, -10.416], [-3.138, 1.833, -9.873], [-1.562, -0.89, -9.858], [-0.009, 1.819, -9.847], [-3.142, 1.826, -7.899], [-1.56, 4.539, -7.891], [-0.007, 1.81, -7.881], [-3.143, 0.002, -7.329], [-1.572, 2.725, -7.311], [0.005, 5.447, -7.308], [-3.143, 0.001, -5.431], [0.002, -0.001, -5.418], [-1.572, 2.725, -5.42], [-4.716, -0.906, -4.759], [-1.573, 4.541, -4.758], [-3.144, 1.814, -4.756], [-4.718, -0.908, -2.798], [-1.573, 4.54, -2.798], [-3.145, 1.816, -2.798], [-3.145, 0.0, -2.226], [0.0, 0.0, -2.226], [-1.573, 2.724, -2.226], [-3.145, 0.0, -0.334], [0.0, 0.0, -0.334], [-1.573, 2.724, -0.334], [-4.718, -0.908, 0.334], [-1.573, 4.54, 0.334], [-3.145, 1.816, 0.334], [-4.718, -0.908, 2.3], [-1.573, 4.54, 2.3], [-3.145, 1.816, 2.3], [-3.145, 0.0, 2.872], [0.0, 0.0, 2.872], [-1.573, 2.724, 2.872], [-3.146, 0.004, 4.765], [0.001, 0.001, 4.759], [-1.574, 2.724, 4.758], [-4.722, -0.908, 5.429], [-1.57, 4.538, 5.427], [-3.145, 1.823, 5.437], [-1.562, 2.731, 7.987], [-3.146, 1.83, 7.4], [-4.724, -0.909, 7.382], [-1.57, -0.912, 7.377], [-3.144, -0.002, 7.94], [-4.734, 2.729, 7.98], [-3.142, -0.001, 9.801], [-4.752, 2.722, 9.879], [-1.624, -0.91, 10.613], [-4.666, -0.914, 10.582], [-3.155, 1.802, 10.519], [-1.549, 2.725, 9.894], [-0.849, 3.027, 13.129], [-3.259, -1.06, 12.873], [-3.202, 1.652, 12.992], [-0.769, 0.296, 13.115], [-1.612, 4.39, 15.193], [-1.583, 1.653, 15.242], [-3.992, 3.016, 15.074], [-4.019, 0.294, 15.093], [-0.901, 3.035, 17.412], [-0.913, 0.299, 17.438], [-3.25, -1.058, 17.352], [-3.271, 1.666, 17.356], [-2.409, 2.979, 19.516], [-2.42, 0.319, 19.55], [-0.056, 1.671, 19.566], [-0.069, 4.388, 19.624]]}}, {"contact_face": "(001)", "contact_strains_percent": [1.5, -2.4], "area_angstrom2": 42.8, "formula": "Al20Ga20N46Pt18V23", "electron_barrier_eV": 1.87, "hole_barrier_eV": 2.31, "interface_energy_J_per_m2": 0.89, "rough_electron_barrier_at_the_opposite_face_eV": 0.93, "k_mesh": [6, 4, 1], "largest_force_eV_per_angstrom": 0.085, "relaxation_settled": true, "thickest_mixed_layer_angstrom": 0.0, "contact_atoms": 41, "contact_atoms_over_3.6_angstrom_from_the_semiconductors": 24, "structure_from_the_learned_potential": {"lattice_angstrom": [[0.0, 5.448, 0.0], [-7.864, -2.724, 0.0], [2.428, -1.279, 34.893]], "species": ["Pt", "Pt", "Pt", "Pt", "Pt", "Pt", "V", "V", "V", "V", "V", "N", "N", "N", "N", "N", "Ga", "Ga", "Ga", "Ga", "Ga", "N", "N", "N", "N", "N", "Al", "Al", "Al", "Al", "Al", "N", "N", "N", "N", "N", "Ga", "Ga", "Ga", "Ga", "Ga", "N", "N", "N", "N", "N", "Al", "Al", "Al", "Al", "Al", "N", "N", "N", "N", "N", "Ga", "Ga", "Ga", "Ga", "Ga", "N", "N", "N", "N", "N", "Al", "Al", "Al", "Al", "Al", "N", "N", "N", "N", "N", "Ga", "Ga", "Ga", "Ga", "Ga", "Al", "N", "N", "N", "N", "N", "Al", "Al", "Al", "Al", "N", "N", "N", "N", "N", "N", "V", "V", "V", "V", "V", "V", "Pt", "Pt", "Pt", "Pt", "Pt", "Pt", "V", "V", "V", "V", "V", "V", "Pt", "Pt", "Pt", "Pt", "Pt", "Pt", "V", "V", "V", "V", "V", "V"], "cartesian_positions_angstrom": [[-5.572, 1.38, -14.481], [-2.944, 1.357, -14.375], [-0.336, 1.367, -14.213], [-0.341, 4.072, -14.199], [-2.955, 4.077, -14.244], [-5.574, -1.341, -14.203], [-1.754, 2.649, -12.528], [-7.043, 2.654, -12.401], [-3.947, 0.143, -12.384], [-4.532, 2.543, -12.326], [-6.444, 0.254, -12.305], [-1.568, 2.709, -10.59], [-7.813, 2.724, -10.588], [-3.191, -0.007, -10.576], [-6.294, -0.003, -10.416], [-4.712, 2.729, -10.424], [-1.568, 4.552, -9.967], [-0.021, 1.793, -9.856], [-3.123, 1.793, -9.851], [-4.716, -0.916, -9.786], [-6.288, 1.815, -9.778], [-1.572, 4.542, -7.983], [-0.01, 1.81, -7.92], [-3.136, 1.811, -7.915], [-4.714, -0.908, -7.87], [-6.295, 1.818, -7.864], [-1.572, 2.736, -7.328], [-3.129, -0.004, -7.313], [-0.018, -0.002, -7.312], [-6.299, -0.008, -7.294], [-4.71, 2.718, -7.291], [-6.296, -0.004, -5.427], [-3.139, 0.0, -5.44], [-4.716, 2.721, -5.425], [-0.009, 0.001, -5.439], [-1.574, 2.732, -5.45], [-7.87, -0.908, -4.749], [-4.716, -0.906, -4.748], [-6.295, 1.817, -4.749], [-1.574, 4.54, -4.745], [-3.14, 1.816, -4.749], [-7.864, -0.908, -2.798], [-4.718, -0.908, -2.798], [-6.291, 1.816, -2.798], [-1.573, 4.54, -2.798], [-3.145, 1.816, -2.798], [-6.291, 0.0, -2.226], [-3.145, 0.0, -2.226], [-4.718, 2.724, -2.226], [0.0, 0.0, -2.226], [-1.573, 2.724, -2.226], [-6.291, 0.0, -0.334], [-3.145, 0.0, -0.334], [-4.718, 2.724, -0.334], [0.0, 0.0, -0.334], [-1.573, 2.724, -0.334], [-7.864, -0.908, 0.334], [-4.718, -0.908, 0.334], [-6.291, 1.816, 0.334], [-1.573, 4.54, 0.334], [-3.145, 1.816, 0.334], [-7.864, -0.908, 2.3], [-4.718, -0.908, 2.3], [-6.291, 1.816, 2.3], [-1.573, 4.54, 2.3], [-3.145, 1.816, 2.3], [-6.291, 0.0, 2.872], [-3.145, 0.0, 2.872], [-4.718, 2.724, 2.872], [0.0, 0.0, 2.872], [-1.573, 2.724, 2.872], [-6.281, -0.006, 4.761], [-3.147, 0.021, 4.784], [-4.714, 2.721, 4.783], [-0.012, -0.006, 4.761], [-1.578, 2.721, 4.782], [-7.852, -0.912, 5.396], [-4.707, -0.908, 5.418], [-6.303, 1.812, 5.396], [-1.586, 4.54, 5.417], [-3.146, 1.83, 5.471], [-4.832, 2.749, 7.989], [-7.809, -0.916, 7.353], [-1.601, 4.54, 7.389], [-4.69, -0.907, 7.39], [-6.346, 1.808, 7.353], [-3.146, 1.864, 7.511], [-1.462, 2.748, 7.988], [-0.051, 0.014, 7.941], [-6.242, 0.014, 7.941], [-3.145, 0.018, 8.006], [-0.681, 2.834, 9.848], [-0.447, 0.101, 9.827], [-5.846, 0.101, 9.827], [-3.147, 0.071, 9.947], [-5.611, 2.832, 9.848], [-3.146, 2.811, 10.615], [-7.079, 1.463, 10.615], [-1.778, 1.393, 10.716], [-7.079, -1.26, 10.613], [-1.784, 4.233, 10.724], [-4.514, 1.394, 10.714], [-4.508, -1.216, 10.722], [-0.498, 2.813, 12.81], [-0.532, 0.09, 12.775], [-5.75, 0.089, 12.775], [-3.141, 0.094, 12.886], [-3.141, 2.816, 12.844], [-5.785, 2.813, 12.809], [-4.467, -1.285, 14.738], [-7.071, -1.271, 14.734], [-1.818, 1.468, 14.741], [-4.466, 1.469, 14.734], [-7.072, 1.453, 14.738], [-1.819, 4.164, 14.735], [-3.143, 2.816, 16.694], [-5.765, 2.815, 16.692], [-0.52, 0.091, 16.688], [-3.142, 0.092, 16.684], [-5.761, 0.091, 16.691], [-0.517, 2.816, 16.688], [-4.496, -1.292, 18.66], [-7.06, -1.268, 18.614], [-1.806, 1.481, 18.638], [-4.458, 1.468, 18.635], [-7.055, 1.438, 18.674], [-1.845, 4.156, 18.609]]}, "structure_relaxed_in_r2scan": {"lattice_angstrom": [[0.0, 5.448, 0.0], [-7.864, -2.724, 0.0], [2.433, -1.276, 34.872]], "species": ["Pt", "Pt", "Pt", "Pt", "Pt", "Pt", "V", "V", "V", "V", "V", "N", "N", "N", "N", "N", "Ga", "Ga", "Ga", "Ga", "Ga", "N", "N", "N", "N", "N", "Al", "Al", "Al", "Al", "Al", "N", "N", "N", "N", "N", "Ga", "Ga", "Ga", "Ga", "Ga", "N", "N", "N", "N", "N", "Al", "Al", "Al", "Al", "Al", "N", "N", "N", "N", "N", "Ga", "Ga", "Ga", "Ga", "Ga", "N", "N", "N", "N", "N", "Al", "Al", "Al", "Al", "Al", "N", "N", "N", "N", "N", "Ga", "Ga", "Ga", "Ga", "Ga", "Al", "N", "N", "N", "N", "N", "Al", "Al", "Al", "Al", "N", "N", "N", "N", "N", "N", "V", "V", "V", "V", "V", "V", "Pt", "Pt", "Pt", "Pt", "Pt", "Pt", "V", "V", "V", "V", "V", "V", "Pt", "Pt", "Pt", "Pt", "Pt", "Pt", "V", "V", "V", "V", "V", "V"], "cartesian_positions_angstrom": [[-5.573, 1.384, -14.459], [-2.947, 1.351, -14.379], [-0.341, 1.385, -14.24], [-0.345, 4.09, -14.219], [-2.959, 4.07, -14.255], [-5.577, -1.339, -14.202], [-1.748, 2.637, -12.516], [-7.066, 2.643, -12.412], [-3.95, 0.189, -12.377], [-4.536, 2.54, -12.301], [-6.43, 0.271, -12.276], [-1.568, 2.712, -10.57], [-7.809, 2.722, -10.57], [-3.188, 0.001, -10.552], [-6.299, -0.008, -10.392], [-4.692, 2.748, -10.396], [-1.565, 4.554, -9.977], [-0.023, 1.791, -9.872], [-3.116, 1.799, -9.859], [-4.71, -0.902, -9.786], [-6.272, 1.822, -9.804], [-1.572, 4.542, -7.961], [-0.01, 1.81, -7.905], [-3.137, 1.812, -7.887], [-4.714, -0.905, -7.848], [-6.294, 1.82, -7.854], [-1.573, 2.735, -7.334], [-3.129, -0.001, -7.317], [-0.014, -0.003, -7.323], [-6.3, -0.003, -7.307], [-4.71, 2.719, -7.3], [-6.295, -0.004, -5.418], [-3.138, -0.001, -5.425], [-4.716, 2.72, -5.413], [-0.007, 0.001, -5.429], [-1.571, 2.731, -5.436], [-7.868, -0.908, -4.758], [-4.716, -0.907, -4.759], [-6.295, 1.816, -4.759], [-1.572, 4.539, -4.753], [-3.14, 1.816, -4.759], [-7.864, -0.908, -2.798], [-4.718, -0.908, -2.798], [-6.291, 1.816, -2.798], [-1.573, 4.54, -2.798], [-3.145, 1.816, -2.798], [-6.291, 0.0, -2.226], [-3.145, 0.0, -2.226], [-4.718, 2.724, -2.226], [0.0, 0.0, -2.226], [-1.573, 2.724, -2.226], [-6.291, 0.0, -0.334], [-3.145, 0.0, -0.334], [-4.718, 2.724, -0.334], [0.0, 0.0, -0.334], [-1.573, 2.724, -0.334], [-7.864, -0.908, 0.334], [-4.718, -0.908, 0.334], [-6.291, 1.816, 0.334], [-1.573, 4.54, 0.334], [-3.145, 1.816, 0.334], [-7.864, -0.908, 2.3], [-4.718, -0.908, 2.3], [-6.291, 1.816, 2.3], [-1.573, 4.54, 2.3], [-3.145, 1.816, 2.3], [-6.291, 0.0, 2.872], [-3.145, 0.0, 2.872], [-4.718, 2.724, 2.872], [0.0, 0.0, 2.872], [-1.573, 2.724, 2.872], [-6.28, -0.007, 4.747], [-3.145, 0.02, 4.772], [-4.713, 2.719, 4.768], [-0.01, -0.007, 4.747], [-1.577, 2.719, 4.768], [-7.851, -0.914, 5.408], [-4.708, -0.911, 5.429], [-6.303, 1.81, 5.408], [-1.582, 4.537, 5.429], [-3.145, 1.831, 5.487], [-4.836, 2.746, 8.002], [-7.812, -0.921, 7.342], [-1.594, 4.541, 7.38], [-4.696, -0.907, 7.38], [-6.342, 1.804, 7.342], [-3.145, 1.865, 7.504], [-1.454, 2.746, 8.002], [-0.037, 0.012, 7.956], [-6.252, 0.012, 7.955], [-3.145, 0.014, 7.997], [-0.71, 2.836, 9.833], [-0.422, 0.103, 9.82], [-5.865, 0.105, 9.818], [-3.144, 0.056, 9.918], [-5.579, 2.837, 9.834], [-3.144, 2.811, 10.703], [-7.074, 1.462, 10.681], [-1.771, 1.368, 10.71], [-7.079, -1.259, 10.677], [-1.777, 4.252, 10.727], [-4.518, 1.372, 10.71], [-4.51, -1.194, 10.727], [-0.505, 2.815, 12.825], [-0.538, 0.094, 12.781], [-5.751, 0.099, 12.779], [-3.144, 0.105, 12.901], [-3.145, 2.826, 12.879], [-5.784, 2.822, 12.826], [-4.466, -1.281, 14.727], [-7.074, -1.27, 14.719], [-1.823, 1.474, 14.734], [-4.467, 1.472, 14.723], [-7.075, 1.454, 14.719], [-1.824, 4.172, 14.721], [-3.148, 2.822, 16.695], [-5.769, 2.823, 16.685], [-0.522, 0.096, 16.677], [-3.146, 0.098, 16.666], [-5.764, 0.098, 16.69], [-0.519, 2.819, 16.672], [-4.489, -1.274, 18.646], [-7.072, -1.257, 18.583], [-1.809, 1.481, 18.623], [-4.455, 1.48, 18.627], [-7.064, 1.441, 18.666], [-1.839, 4.158, 18.592]]}}, {"contact_face": "(001)", "contact_strains_percent": [5.2, -3.2], "area_angstrom2": 51.4, "formula": "Al24Ga24N54Pt21V26", "electron_barrier_eV": 1.1, "hole_barrier_eV": 3.08, "interface_energy_J_per_m2": 0.87, "rough_electron_barrier_at_the_opposite_face_eV": 0.98, "k_mesh": [4, 4, 1], "largest_force_eV_per_angstrom": 0.101, "relaxation_settled": true, "thickest_mixed_layer_angstrom": 0.0, "contact_atoms": 47, "contact_atoms_over_3.6_angstrom_from_the_semiconductors": 28, "structure_from_the_learned_potential": {"lattice_angstrom": [[-6.291, 0.0, 0.0], [1.573, -8.172, 0.0], [-3.104, 1.534, 34.824]], "species": ["Pt", "Pt", "Pt", "Pt", "Pt", "Pt", "Pt", "V", "V", "V", "V", "V", "V", "N", "N", "N", "N", "N", "N", "Ga", "Ga", "Ga", "Ga", "Ga", "Ga", "N", "N", "N", "N", "N", "N", "Al", "Al", "Al", "Al", "Al", "Al", "N", "N", "N", "N", "N", "N", "Ga", "Ga", "Ga", "Ga", "Ga", "Ga", "N", "N", "N", "N", "N", "N", "Al", "Al", "Al", "Al", "Al", "Al", "N", "N", "N", "N", "N", "N", "Ga", "Ga", "Ga", "Ga", "Ga", "Ga", "N", "N", "N", "N", "N", "N", "Al", "Al", "Al", "Al", "Al", "Al", "N", "N", "N", "N", "N", "N", "Ga", "Ga", "Ga", "Ga", "Ga", "Ga", "N", "N", "N", "N", "N", "N", "Al", "Al", "Al", "Al", "Al", "Al", "N", "N", "N", "N", "N", "N", "V", "V", "V", "V", "V", "V", "Pt", "Pt", "Pt", "Pt", "Pt", "Pt", "Pt", "V", "V", "V", "V", "V", "V", "V", "Pt", "Pt", "Pt", "Pt", "Pt", "Pt", "Pt", "V", "V", "V", "V", "V", "V", "V"], "cartesian_positions_angstrom": [[-3.154, -2.733, -14.539], [-4.268, -6.251, -14.38], [-0.469, -7.391, -14.375], [0.682, -3.888, -14.269], [-0.702, -1.577, -14.257], [-4.535, -0.407, -14.223], [-1.778, -5.061, -14.22], [0.222, -5.679, -12.475], [1.332, -7.955, -12.461], [-2.758, -0.686, -12.394], [-3.566, -4.801, -12.381], [-1.804, -2.907, -12.297], [-4.49, -2.596, -12.294], [-3.121, -0.046, -10.585], [-0.013, -5.46, -10.565], [-3.168, -5.411, -10.567], [-4.7, -8.159, -10.539], [-1.55, -2.737, -10.415], [-4.739, -2.713, -10.413], [-1.596, -6.377, -9.946], [-4.715, -6.349, -9.868], [-4.709, -0.876, -9.84], [-1.534, -0.901, -9.824], [0.006, -3.674, -9.82], [-3.145, -3.629, -9.788], [-1.582, -6.363, -7.969], [-4.72, -6.355, -7.926], [-4.717, -0.897, -7.905], [-1.565, -0.902, -7.897], [0.001, -3.645, -7.891], [-3.145, -3.634, -7.871], [-0.011, -5.462, -7.321], [-3.142, -5.459, -7.316], [-1.571, -8.162, -7.316], [-4.723, -2.721, -7.301], [-1.567, -2.724, -7.297], [-4.714, -8.164, -7.303], [-3.145, -5.453, -5.441], [-4.721, -2.721, -5.43], [-0.005, -5.453, -5.445], [-1.572, -2.721, -5.428], [-1.573, -8.168, -5.441], [0.0, 0.004, -5.433], [-4.72, -6.353, -4.75], [-0.001, -3.635, -4.75], [-1.574, -6.356, -4.748], [-3.146, -3.633, -4.751], [-4.717, -0.905, -4.749], [-1.573, -0.904, -4.749], [-4.718, -6.356, -2.798], [0.0, -3.632, -2.798], [-1.573, -6.356, -2.798], [-3.145, -3.632, -2.798], [-4.718, -0.908, -2.798], [-1.573, -0.908, -2.798], [-3.145, -5.448, -2.226], [-4.718, -2.724, -2.226], [0.0, -5.448, -2.226], [-1.573, -2.724, -2.226], [-1.573, -8.172, -2.226], [0.0, 0.0, -2.226], [-3.145, -5.448, -0.334], [-4.718, -2.724, -0.334], [0.0, -5.448, -0.334], [-1.573, -2.724, -0.334], [-1.573, -8.172, -0.334], [0.0, 0.0, -0.334], [-4.718, -6.356, 0.334], [0.0, -3.632, 0.334], [-1.573, -6.356, 0.334], [-3.145, -3.632, 0.334], [-4.718, -0.908, 0.334], [-1.573, -0.908, 0.334], [-4.718, -6.356, 2.3], [0.0, -3.632, 2.3], [-1.573, -6.356, 2.3], [-3.145, -3.632, 2.3], [-4.718, -0.908, 2.3], [-1.573, -0.908, 2.3], [-3.145, -5.448, 2.872], [-4.718, -2.724, 2.872], [0.0, -5.448, 2.872], [-1.573, -2.724, 2.872], [-1.573, -8.172, 2.872], [0.0, 0.0, 2.872], [-3.146, -5.447, 4.779], [-4.718, -2.725, 4.78], [-0.001, -5.446, 4.782], [-1.575, -2.722, 4.78], [-1.575, -8.17, 4.779], [-0.001, -0.0, 4.781], [-4.717, -6.354, 5.411], [-0.002, -3.627, 5.415], [-1.574, -6.355, 5.416], [-3.145, -3.632, 5.419], [-4.717, -0.909, 5.414], [-1.576, -0.906, 5.416], [-1.578, -0.905, 7.405], [-1.573, -6.357, 7.405], [-4.717, -6.356, 7.402], [-3.142, -3.636, 7.409], [-4.716, -0.914, 7.404], [-0.003, -3.624, 7.408], [-0.002, -5.444, 7.938], [-0.002, -0.005, 7.938], [-1.578, -8.17, 7.963], [-1.578, -2.715, 7.966], [-4.714, -2.73, 7.961], [-3.143, -5.452, 7.963], [0.021, -5.417, 9.856], [-6.269, -0.015, 9.859], [-1.591, -2.684, 9.892], [-1.619, -8.169, 9.888], [-3.156, -5.475, 9.885], [-4.698, -2.755, 9.887], [-4.794, -6.414, 10.549], [-4.758, -0.989, 10.577], [-0.09, -3.629, 10.594], [-3.11, -3.707, 10.664], [-1.644, -0.828, 10.686], [-1.557, -6.339, 10.696], [0.239, -7.034, 12.733], [-1.117, -4.68, 12.764], [0.028, -1.211, 12.769], [-4.914, -3.555, 12.788], [-3.569, -5.892, 12.786], [-3.799, -0.045, 12.816], [-2.459, -2.353, 12.834], [-4.346, -1.806, 14.691], [-1.867, -0.58, 14.701], [-4.142, -7.631, 14.664], [-2.985, -4.132, 14.695], [-0.546, -2.935, 14.685], [-1.638, -6.442, 14.69], [0.789, -5.287, 14.661], [0.032, -1.196, 16.627], [-3.788, -0.034, 16.628], [0.257, -7.029, 16.65], [-4.912, -3.538, 16.637], [-2.438, -2.363, 16.634], [-3.562, -5.869, 16.609], [-1.092, -4.701, 16.623], [-4.301, -1.821, 18.58], [-1.937, -0.581, 18.583], [-4.108, -7.602, 18.548], [-2.984, -4.114, 18.552], [-0.544, -2.97, 18.549], [-1.682, -6.462, 18.552], [0.819, -5.284, 18.598]]}, "structure_relaxed_in_r2scan": {"lattice_angstrom": [[-6.291, 0.0, 0.0], [1.573, -8.172, 0.0], [-3.092, 1.541, 34.788]], "species": ["Pt", "Pt", "Pt", "Pt", "Pt", "Pt", "Pt", "V", "V", "V", "V", "V", "V", "N", "N", "N", "N", "N", "N", "Ga", "Ga", "Ga", "Ga", "Ga", "Ga", "N", "N", "N", "N", "N", "N", "Al", "Al", "Al", "Al", "Al", "Al", "N", "N", "N", "N", "N", "N", "Ga", "Ga", "Ga", "Ga", "Ga", "Ga", "N", "N", "N", "N", "N", "N", "Al", "Al", "Al", "Al", "Al", "Al", "N", "N", "N", "N", "N", "N", "Ga", "Ga", "Ga", "Ga", "Ga", "Ga", "N", "N", "N", "N", "N", "N", "Al", "Al", "Al", "Al", "Al", "Al", "N", "N", "N", "N", "N", "N", "Ga", "Ga", "Ga", "Ga", "Ga", "Ga", "N", "N", "N", "N", "N", "N", "Al", "Al", "Al", "Al", "Al", "Al", "N", "N", "N", "N", "N", "N", "V", "V", "V", "V", "V", "V", "Pt", "Pt", "Pt", "Pt", "Pt", "Pt", "Pt", "V", "V", "V", "V", "V", "V", "V", "Pt", "Pt", "Pt", "Pt", "Pt", "Pt", "Pt", "V", "V", "V", "V", "V", "V", "V"], "cartesian_positions_angstrom": [[-3.165, -2.74, -14.497], [-4.279, -6.26, -14.4], [-0.478, -7.389, -14.369], [0.661, -3.902, -14.256], [-0.702, -1.574, -14.261], [-4.544, -0.407, -14.239], [-1.793, -5.07, -14.238], [0.232, -5.695, -12.45], [1.325, -7.943, -12.437], [-2.764, -0.729, -12.4], [-3.584, -4.788, -12.391], [-1.788, -2.889, -12.283], [-4.505, -2.607, -12.273], [-3.112, -0.059, -10.566], [-0.023, -5.467, -10.543], [-3.169, -5.4, -10.55], [-4.694, -8.155, -10.518], [-1.542, -2.735, -10.394], [-4.745, -2.717, -10.388], [-1.611, -6.386, -9.963], [-4.716, -6.34, -9.885], [-4.704, -0.877, -9.852], [-1.53, -0.899, -9.825], [0.004, -3.681, -9.823], [-3.144, -3.619, -9.802], [-1.584, -6.364, -7.954], [-4.72, -6.353, -7.909], [-4.718, -0.9, -7.89], [-1.564, -0.903, -7.872], [-0.001, -3.647, -7.872], [-3.143, -3.632, -7.853], [-0.011, -5.464, -7.328], [-3.144, -5.455, -7.323], [-1.572, -8.164, -7.322], [-4.721, -2.723, -7.308], [-1.568, -2.724, -7.301], [-4.713, -8.162, -7.308], [-3.144, -5.452, -5.429], [-4.72, -2.721, -5.419], [-0.005, -5.454, -5.432], [-1.571, -2.721, -5.414], [-1.572, -8.169, -5.429], [0.002, 0.004, -5.42], [-4.719, -6.353, -4.759], [-0.0, -3.636, -4.759], [-1.575, -6.357, -4.756], [-3.146, -3.633, -4.761], [-4.717, -0.905, -4.757], [-1.572, -0.904, -4.758], [-4.718, -6.356, -2.798], [0.0, -3.632, -2.798], [-1.573, -6.356, -2.798], [-3.145, -3.632, -2.798], [-4.718, -0.908, -2.798], [-1.573, -0.908, -2.798], [-3.145, -5.448, -2.226], [-4.718, -2.724, -2.226], [0.0, -5.448, -2.226], [-1.573, -2.724, -2.226], [-1.573, -8.172, -2.226], [0.0, 0.0, -2.226], [-3.145, -5.448, -0.334], [-4.718, -2.724, -0.334], [0.0, -5.448, -0.334], [-1.573, -2.724, -0.334], [-1.573, -8.172, -0.334], [0.0, 0.0, -0.334], [-4.718, -6.356, 0.334], [0.0, -3.632, 0.334], [-1.573, -6.356, 0.334], [-3.145, -3.632, 0.334], [-4.718, -0.908, 0.334], [-1.573, -0.908, 0.334], [-4.718, -6.356, 2.3], [0.0, -3.632, 2.3], [-1.573, -6.356, 2.3], [-3.145, -3.632, 2.3], [-4.718, -0.908, 2.3], [-1.573, -0.908, 2.3], [-3.145, -5.448, 2.872], [-4.718, -2.724, 2.872], [0.0, -5.448, 2.872], [-1.573, -2.724, 2.872], [-1.573, -8.172, 2.872], [0.0, 0.0, 2.872], [-3.145, -5.445, 4.766], [-4.715, -2.723, 4.768], [0.003, -5.442, 4.767], [-1.569, -2.721, 4.765], [-1.573, -8.17, 4.764], [0.001, 0.002, 4.766], [-4.717, -6.354, 5.426], [0.001, -3.625, 5.434], [-1.57, -6.353, 5.422], [-3.14, -3.628, 5.431], [-4.716, -0.908, 5.428], [-1.574, -0.906, 5.427], [-1.576, -0.902, 7.388], [-1.568, -6.351, 7.38], [-4.718, -6.357, 7.396], [-3.132, -3.63, 7.394], [-4.716, -0.91, 7.395], [0.004, -3.622, 7.405], [-0.003, -5.442, 7.956], [-0.004, -0.008, 7.956], [-1.573, -8.161, 7.966], [-1.572, -2.707, 7.992], [-4.701, -2.729, 7.978], [-3.137, -5.447, 7.961], [0.008, -5.433, 9.863], [-6.295, -0.036, 9.867], [-1.572, -2.66, 9.898], [-1.624, -8.152, 9.86], [-3.163, -5.495, 9.851], [-4.667, -2.754, 9.881], [-4.805, -6.435, 10.552], [-4.798, -0.991, 10.578], [-0.094, -3.704, 10.631], [-3.167, -3.754, 10.724], [-1.716, -0.922, 10.734], [-1.65, -6.4, 10.742], [0.241, -7.029, 12.775], [-1.132, -4.678, 12.805], [0.022, -1.214, 12.813], [-4.93, -3.561, 12.818], [-3.559, -5.883, 12.765], [-3.787, -0.036, 12.782], [-2.463, -2.356, 12.864], [-4.346, -1.805, 14.677], [-1.862, -0.574, 14.693], [-4.131, -7.619, 14.648], [-3.007, -4.13, 14.707], [-0.539, -2.947, 14.682], [-1.64, -6.457, 14.693], [0.794, -5.284, 14.654], [0.03, -1.194, 16.622], [-3.793, -0.033, 16.613], [0.25, -7.035, 16.649], [-4.91, -3.531, 16.647], [-2.438, -2.36, 16.626], [-3.565, -5.866, 16.599], [-1.094, -4.706, 16.614], [-4.291, -1.808, 18.574], [-1.935, -0.587, 18.575], [-4.11, -7.587, 18.538], [-2.959, -4.088, 18.527], [-0.54, -2.972, 18.533], [-1.709, -6.485, 18.524], [0.83, -5.284, 18.589]]}}], "notes_on_the_results": {"notes": ["in cell 3 one or more of the contact's atoms have at least four N neighbours, as in their nitride, which the mixed layer's thickness can miss; the barrier is that of this reacted interface", "in cells 3 and 4 the two interfaces together hold much more N than the semiconductor's formula gives, as the search could add and remove atoms; a real contact with less N to draw on could have another barrier", "the search could add or remove atoms at the chemical potentials given, as if from a reservoir, and the interface energy includes what that gained; had the two crystals been their only source, with pure elements left over or the alloy's proportions shifted, the same cells would give 1.93 J/m², or less if those elements reacted in turn"]}, "run_times": ["structure search with the learned potential PET-MAD, 6 runs (78 to 191 atoms): 310 to 1,158 s each on 16 vCPUs (AMD EPYC, Intel Xeon).", "r²SCAN relaxation in our DFT code, 4 runs (78 to 191 atoms): 183 to 698 s each on 16 vCPUs (AMD EPYC, Intel Xeon).", "r²SCAN single point in our DFT code (191 atoms): 1,540 s on 16 vCPUs (AMD EPYC).", "r²SCAN single point in our DFT code, 3 runs (78 to 149 atoms): 80 to 197 s each on 16 vCPUs (AMD EPYC)."]}